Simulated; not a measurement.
{"formula": "Ba2RhIr", "space_group": "R3m", "property": "electric field gradients and quadrupole couplings", "method": {"name": "r²SCAN+rVV10", "program": "dft", "known_error": "These runs use the DFT code's usual PAW data, as the ground state did."}, "notes": ["The gradients are for atoms at rest. Vzz is the tensor's principal value of largest size. A coupling is the size of eQVzz/h, for the isotope's tabulated quadrupole moment Q (Stone, IAEA, INDC(NDS)-0833, 2021). A site's number counts its element's sites in the structure's order.", "Spin–orbit coupling is left out, which can move the gradients at and beside Ir. In our tests it moved some heavy elements' by next to nothing, and Bi's in Bi₂Se₃ by over half.", "The gradients are those of the magnetic state, whose order, uneven filling of the orbitals or slight distortion can give a site a gradient or an asymmetry that the structure's symmetry forbids. Where it makes a site's atoms differ, the largest is given. An NQR line leaves out the hyperfine field of that order, which would split it.", "The remaining notes are on the crystal's structure and ground state.", "The magnetic orders were compared without spin–orbit coupling, which is strong on Rh, and can change which is lowest.", "r²SCAN+rVV10 can give a metal moments that are too large, or that the real one lacks, and can choose the wrong order."], "caution": "Some of these results are doubtful; see the notes after them.", "values": {"sites": {"Ba1": {"Vzz_1e21_V_per_m2": -3.51, "asymmetry": 0.0, "isotope": "137Ba", "quadrupole_coupling_size_MHz": 20.0, "highest_NQR_line_MHz": 10.0}, "Ba2": {"Vzz_1e21_V_per_m2": -3.52, "asymmetry": 0.0, "isotope": "137Ba", "quadrupole_coupling_size_MHz": 20.1, "highest_NQR_line_MHz": 10.0}, "Rh": {"Vzz_1e21_V_per_m2": 5.17, "asymmetry": 0.0}, "Ir": {"Vzz_1e21_V_per_m2": 19.5, "asymmetry": 0.0, "Vzz_axis": "along c", "isotope": "191Ir", "quadrupole_coupling_size_MHz": 384, "highest_NQR_line_MHz": 192}}}, "structure": {"cell": {"a": 4.38, "c": 25.591}, "sites": [["Ba", "3a", 0, 0, 0], ["Ba", "3a", 0, 0, 0.1635], ["Rh", "3a", 0, 0, 0.4149], ["Ir", "3a", 0, 0, 0.7485]], "relaxed_in": "r²SCAN+rVV10", "starting_structure": "a calculated one from the Alexandria database"}, "ground_state": {"method": "r²SCAN+rVV10", "program": "dft", "energy_above_hull_meV_per_atom": 37, "magnetic_order": "ferromagnetic"}, "notes_on_the_results": {"notes": ["By Löwdin's projections in the DFT code, Ir's d orbitals hold 8.00 electrons, and dxy + dx²−y² − (dxz + dyz)/2 − dz² is −0.22, with z along the axis of Vzz. These counts move charge from anions to cations, so they compare only between sites with like neighbours, and to about 0.03 electron. A positive imbalance makes Vzz more positive, but uneven p orbitals, which aren't counted, often outweigh it.", "The gradient at Ir is less sure than the known error says.", "At Ba1, Ba2 and Rh, a coarser mesh of k-points may change the gradient by up to a quarter, or by 0.04 × 10²¹ V/m² where it is small."]}, "run_times": {"this_property": ["r²SCAN+rVV10 single point with electric field gradients (4 atoms, 8,788 k-points, spin-polarised): 88 s on 16 vCPUs (Intel Xeon).", "r²SCAN+rVV10 single point with electric field gradients on a coarser k-mesh as a check (4 atoms, 3,200 k-points, spin-polarised): 6.6 min on 4 vCPUs (Intel Xeon).", "r²SCAN+rVV10 single point (4 atoms, 1,936 k-points, spin-polarised): 49 s on 16 vCPUs (AMD EPYC).", "Together these used 63 vCPU-minutes."]}}